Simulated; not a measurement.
{"formula": "CaSc", "space_group": "P4/nmm", "property": "relaxed structure and formation energy", "method": {"name": "r²SCAN", "program": "dft", "known_error": "On alloys and other crystals with few anions or none in our tests, it missed measured formation enthalpies by 0.05 eV per atom and volumes by 1.5% on average. Its competing phases and elements may have used any of our builds. Put on one zero, their energies agreed within 0.13 meV per atom in nine of ten, but about one magnetic run in fifty ended in another state."}, "notes": ["A learned potential took the relaxation's first steps, and DFT finished it. No distortion of lower symmetry was looked for, except any that an order of spins or orbitals brings, so the crystal may be unstable against one.", "The hull is built from a list of measured and predicted phases of these elements, in the same method. Most of those were relaxed by a learned potential and then loosely by DFT, which in a few left the potential's cell as it was.", "In our tests the cohesive energies of 22 transition metals missed by 0.4 eV per atom on average, and a compound carries its elements' errors in proportion.", "The states at the Fermi level are averaged over about 0.1 eV.", "The formation energy is relative to fcc Ca and hcp Sc (ferromagnetic in r²SCAN, unlike the real metal; the moments lower that metal by about 40 meV per Sc atom).", "Our list of phases has no other structure of this formula, so none was compared.", "r²SCAN can give a metal moments that are too large, or that the real one lacks, and can choose the wrong order."], "structure": {"origin_choice": 2, "cell": {"a": 3.701, "c": 9.6}, "sites": [["Ca", "2c", 0.25, 0.25, 0.1568], ["Sc", "2c", 0.25, 0.25, 0.5896]], "relaxed_in": "r²SCAN", "before_relaxation": {"source": "a calculated one from the Alexandria database", "space_group": "P4/nmm", "origin_choice": 2, "cell": {"a": 3.642, "c": 9.663}, "sites": [["Ca", "2c", 0.25, 0.25, 0.1542], ["Sc", "2c", 0.25, 0.25, 0.5917]]}}, "values": {"formation_energy_eV_per_atom": 0.132, "energy_above_hull_meV_per_atom": 132, "cohesive_energy_eV_per_atom": 2.92, "band_gap_eV": 0.0, "states_at_fermi_level_per_eV_per_atom": 0.87, "unenhanced_sommerfeld_coefficient_mJ_per_K2_per_mol_of_atoms": 2.06, "density_g_per_cm3": 2.15, "volume_Å3_per_atom": 32.87, "magnetic_order": "ferromagnetic", "kind_of_order_is_decided_in_this_method": true, "net_moment_μB_per_formula_unit": 0.46, "dimensions_of_bonding": 3, "is_polar": false, "nearest_neighbours_Å": {"Sc–Sc": 3.13, "Ca–Sc": 3.57}, "neighbours": {"Ca": "4 Sc at 3.57 Å and 8 Ca (4 at 3.70 and 4 at 3.99 Å)", "Sc": "8 Sc (4 at 3.13 and 4 at 3.70 Å) and 4 Ca at 3.57 Å"}, "lowest_mixture_of_other_formulas": [{"formula": "Ca", "share_of_atoms": 0.5}, {"formula": "Sc", "share_of_atoms": 0.5}], "energy_above_that_mixture_meV_per_atom": 132}, "run_times": {"relaxation_and_ground_state": ["The learned potential PET-MAD, first guess at the structure, which DFT may not use (4 atoms): 18 s on 4 vCPUs (Intel Xeon).", "r²SCAN single point, 9 runs: from 6 s (4 atoms, 384 k-points, spin-polarised, light settings) to 48 s (8 atoms, 192 k-points, spin-polarised, light settings) on 4 vCPUs, summing to 3.1 min.", "r²SCAN single point, 2 runs (spin-polarised, light settings): 8 s (8 atoms, 192 k-points) and 15 s (16 atoms, 108 k-points) on 16 vCPUs (AMD EPYC).", "r²SCAN relaxation, 2 runs (4 atoms, 294 k-points, spin-polarised): 14 s (2 steps) and 20 s (6 steps) on 4 vCPUs (Intel Xeon).", "r²SCAN relaxation, 3 runs (spin-polarised): from 11 s (4 atoms, 1,620 k-points, 3 steps) to 3.7 min (8 atoms, 800 k-points, 6 steps) on 16 vCPUs, summing to 4.7 min.", "r²SCAN single point with band energies (4 atoms, 1,600 k-points, bands at 164 k-points, spin-polarised): 13 s on 16 vCPUs (AMD EPYC).", "Together these used 1.7 vCPU-hours."]}}